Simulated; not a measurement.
{"formula": "RbNaSiF6", "space_group": "P312", "property": "band gap", "method": {"name": "HSE06, without phonons or spin–orbit coupling, but for the values that name the coupling", "program": "dft"}, "structure": {"cell": {"a": 5.483, "c": 5.667}, "sites": [["Rb", "1a", 0, 0, 0], ["Na", "1d", "1/3", "2/3", 0.5], ["Si", "1f", "2/3", "1/3", 0.5], ["F", "6l", 0.4169, 0.0764, 0.6724]], "relaxed_in": "r²SCAN", "starting_structure": "a calculated one from the Alexandria database"}, "values": {"band_gap_eV": 9.01, "gap_type": "indirect", "valence_top_at": "M", "conduction_bottom_at": "Γ", "least_direct_gap_eV": 9.05, "least_direct_gap_at": "Γ", "band_gap_with_spin_orbit_eV": 9.01}, "ground_state": {"method": "r²SCAN", "program": "dft", "energy_above_hull_meV_per_atom": 27, "band_gap_eV": 7.69, "magnetic_order": "none"}, "notes_on_the_results": {"notes": ["Spin–orbit coupling doesn't change the gap in r²SCAN on this structure, and so is taken not to change HSE06's."], "on_the_method": {"known_error": "In our tests on 19 halides to which it gave over 6 eV, HSE06 was 2 eV narrower than the measured gap on average."}}, "run_times": {"this_property": ["HSE06 single point (9 atoms, 4×4×4 k-mesh): 13 s on 16 vCPUs (Intel Xeon).", "r²SCAN+SOC single point with band energies (9 atoms, 81 k-points, with a search for the band edges over many further k-points): 16 s on 16 vCPUs (Intel Xeon).", "Together these used 7.7 vCPU-minutes.", "Of these, the runs added for a study of the band edges with spin–orbit coupling (methods run: r²SCAN+SOC) used 4.3 vCPU-minutes.", "A calculation may also rest on runs that weren't added for it."]}}